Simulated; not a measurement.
{"formula": "MnCr2S4", "space_group": "Fd-3m", "property": "sound speeds, the Debye temperature, and rough estimates of the thermal conductivity", "method": {"name": "Christoffel's equation for sound, starting from the crystal as relaxed in LAK", "program": "VASP 6.6.1", "run_in": "LAK", "by_quantity": ["Debye temperature, longitudinal speed of sound, transverse speed of sound: LAK, from the elastic constants"], "in_general": "The elastic constants, from strained cells in the ground state's own method, give the speeds and the Debye temperature. Cahill's model gives the conductivity of a glass, and Slack's formula a rough one for the crystal, with no scattering calculated and the anharmonicity guessed from Poisson's ratio. In our test on 51 measured crystals, with r²SCAN's elastic constants, Slack's was typically off by a factor of 2.6, either way. The ground state's own program gives the stresses. Our own scripts fit the elastic constants to them, and apply the published formulas."}, "structure": {"origin_choice": 2, "cell": {"a": 10.24}, "sites": [["Mn", "8a", 0.125, 0.125, 0.125], ["Cr", "16d", 0.5, 0.5, 0.5], ["S", "32e", 0.2614, 0.2614, 0.2614]], "relaxed_in": "LAK", "starting_structure": "a measured one from the Crystallography Open Database"}, "values": {"longitudinal_sound_speed_of_a_polycrystal_in_km/s": 6.25, "shear_sound_speed_of_a_polycrystal_in_km/s": 3.31, "Debye_mean_of_the_sound_speeds_in_km/s": 3.68, "highest_sound_speed_in_any_direction_in_km/s": 6.49, "lowest_sound_speed_in_any_direction_in_km/s": 2.88, "acoustic_impedance_of_a_polycrystal_in_MRayl": 22.2, "Debye_temperature_from_the_elastic_constants_in_K": 410, "least_lattice_thermal_conductivity_at_300_K_by_Cahill's_model_in_W/(m_K)": 0.88, "lattice_thermal_conductivity_at_300_K_by_Slack's_formula_in_W/(m_K)": 4.1}, "notes_on_the_results": {"notes": ["Sound, from the elastic constants by VASP's LAK: in a polycrystal 6.25 km/s lengthwise and 3.31 in shear, from a bulk modulus of 87.2 GPa, a shear modulus of 38.8 GPa and a density of 3.55 g/cm³. Its acoustic impedance is 22.2 MRayl.", "The three waves' speeds in km/s are 5.96, 3.63 and 3.63 along a. Over all directions they range from 2.88 to 6.49.", "Debye temperature: 410 K, from a mean speed of 3.68 km/s, which is over the single crystal's directions and weights the slowest waves most.", "Cahill's model gives 0.88 W/(m K) at 300 K for the conductivity that its lattice would have as a glass, which is roughly the least that it could have.", "Slack's formula gives 4.1 W/(m K) at 300 K, for 14 atoms in the primitive cell and a Grüneisen parameter of 1.81, which is only guessed from Poisson's ratio, 0.31. No scattering of phonons was calculated."]}, "run_times": {"this_calculation": ["The learned potential PET-OMat, finite-difference Hessian to precondition DFT's relaxation, 3 runs (14 atoms): 11 to 16 s each on 4 vCPUs (Intel Xeon), summing to 42 s.", "VASP, LAK relaxation in a fixed cell for the elastic constants, 3 runs (14 atoms, 4×4×4 k-mesh, spin-polarised): from 6.8 min (2 steps) to 31 min (4 steps) on 16 vCPUs, summing to 55 min.", "Together these used 15 vCPU-hours."]}}